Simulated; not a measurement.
{"formula": "MgV1.5Al0.5O4", "space_group": "I4_1/a", "property": "random alloy", "of": {"alloy": "Mg(V1-xAlx)2O4", "x": 0.25}, "method": {"name": "r²SCAN+U (U = 1 eV on V) on a special quasirandom cell of 56 atoms, at 0 K and without the entropy of mixing; the gap is HSE06's without spin–orbit coupling, from that cell's highest filled level to its lowest empty one", "program": "The DFT code, and icet 4.0 for the arrangement", "known_error": "In our tests on seven magnetic oxides of Ti or V, HSE06's gap was 0.9 to 2.2 eV wider than the measured one."}, "notes": ["The gap is that of one small arrangement, whose outermost levels may lie on a few atoms, so it can differ in a larger cell.", "r²SCAN+U can choose the wrong magnetic order for an end member, or give one to a crystal that really has none.", "The cell holds only 4 Al atoms, so it is a rough stand-in for a random alloy.", "The distances are means over each shared site's 6 nearest atoms.", "The formation energy is relative to hcp Mg, V's fitted energy, fcc Al and O₂'s fitted energy."], "structure": {"origin_choice": 2, "cell": {"a": 5.922, "c": 8.29}, "sites": [["Mg", "4a", 0, 0.25, 0.125], [{"V": 0.75, "Al": 0.25}, "8d", 0, 0, 0.5], ["O", "16f", 0.0064, 0.0215, 0.7388]], "relaxed_in": "r²SCAN+U", "starting_structure": "one between the relaxed MgV2O4 and MgAl2O4, both begun in the structure of MgV2O4, which is a measured one from the Crystallography Open Database"}, "values": {"band_gap_eV": 2.85, "mixing_energy_meV_per_atom": 9.4, "interaction_parameter_eV_per_shared_site": 0.175, "formation_energy_eV_per_atom": -2.85, "net_spin_moment_μB_per_atom": 0.0, "mean_sizes_of_spin_moments_in_atomic_spheres_μB": {"V": 1.5}, "density_g_per_cm3": 4.07, "volume_Å3_per_atom": 10.38, "volume_above_vegards_law_percent": 0.1, "mean_nearest_neighbour_distances_Å": {"V–O": 2.03, "Al–O": 1.93}}, "ground_state": {"method": "r²SCAN+U", "program": "dft", "energy_above_hull_meV_per_atom": 9}, "notes_on_the_results": {"notes": ["The cell's spins were started in the antiferromagnetic order that was found for MgV2O4, with its ions' orbitals filled as in the end members. No other start was tried, so a lower state may exist, and a real alloy's spins may be disordered. The mixing energy is taken from each end member's own lowest state, which for MgAl2O4 has no moments.", "The search for the arrangement kept half of the Al atoms on the sites of each direction of spin, as a random alloy has them on average.", "The structure is the supercell's average, in MgV2O4's symmetry, and the atoms lie up to 0.14 Å from its sites. A learned potential took the relaxation's first steps, and DFT finished it."]}, "run_times": {"this_property": ["r²SCAN+U single point (14 atoms, 4×4×4 k-mesh, spin-polarised): 11 s on 4 vCPUs (AMD EPYC).", "r²SCAN+U search for the lowest filling of the orbitals, 3 runs (spin-polarised, light settings): from 22 s (28 atoms, 8 k-points) to 4.5 min (14 atoms, 16 k-points) on 4 vCPUs (AMD EPYC), summing to 6.6 min.", "r²SCAN+U single point, 14 runs: from 6 s (14 atoms, 4×4×4 k-mesh, light settings) to 37 s (14 atoms, 4×4×4 k-mesh, spin-polarised) on 4 vCPUs (AMD EPYC), summing to 4.5 min.", "r²SCAN+U single point, 3 runs (spin-polarised): from 10 s (28 atoms, 32 k-points, light settings) to 6.3 min (56 atoms, 96 k-points) on 16 vCPUs, summing to 6.6 min.", "r²SCAN+U relaxation (14 atoms, 4×4×4 k-mesh, spin-polarised, 7 steps): 19 s on 4 vCPUs (AMD EPYC).", "r²SCAN+U relaxation, 6 runs (spin-polarised): from 8 s (14 atoms, 288 k-points, 2 steps) to 2.3 min (56 atoms, 3×3×3 k-mesh, 3 steps) on 16 vCPUs, summing to 3.7 min.", "r²SCAN+U single point with band energies, 4 runs (spin-polarised): from 22 s (28 atoms, 144 k-points, bands at 53 k-points) to 15 min (56 atoms, 96 k-points, bands at 96 k-points) on 16 vCPUs, summing to 29 min.", "The learned potential PET-MAD, first guess at the structure, which DFT may not use (28 atoms): 15 s on 4 vCPUs (AMD EPYC).", "r²SCAN single point, 4 runs: from 9 s (14 atoms, 7×7×7 k-mesh) to 24 s (28 atoms, 36 k-points, spin-polarised) on 4 vCPUs (Intel Xeon), summing to 75 s.", "r²SCAN relaxation, 2 runs (28 atoms, 36 k-points, 6 steps): 8 to 11 s each on 16 vCPUs (Intel Xeon).", "r²SCAN relaxation (28 atoms, 36 k-points, 2 steps): 15 s on 4 vCPUs (Intel Xeon).", "r²SCAN single point with band energies, 2 runs (14 atoms, 7×7×7 k-mesh): 8 s (bands at 9 k-points) and 10 s (bands at 33 k-points) on 4 vCPUs (Intel Xeon).", "The learned potential PET-OMat, relaxations of the shaken end members, with the choice of their supercell (56 atoms): 29 s on 4 vCPUs (AMD EPYC).", "icet and the learned potential PET-OMat, search for a special quasirandom structure, and its relaxation to start DFT from, 2 runs (56 atoms): 30 to 49 s each on 4 vCPUs (AMD EPYC).", "r²SCAN+U relaxation, unconverged (56 atoms, 3×3×3 k-mesh, spin-polarised, 6 steps): 4.3 min on 16 vCPUs (Intel Xeon).", "HSE06 single point with band energies (56 atoms, 18 k-points, bands at 1 k-point, spin-polarised): 9.6 min on 32 vCPUs (Intel Xeon).", "Together these used 18 vCPU-hours.", "Its runs, timed or not, include those on its pure end members."]}}